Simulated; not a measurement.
{"formula": "LaGa2", "space_group": "I4_1/amd", "property": "Bader charges", "method": {"name": "r²SCAN, with Bader's analysis of the density", "program": "our DFT code", "known_error": "In our tests on over 100 crystals, our DFT code's and VASP's mean charges of an element differed by 0.01 e in the median, and by about 0.3 e at most, in perchlorates, where our DFT code's match a calculation with all the electrons."}, "notes": ["A Bader charge is not an oxidation state: in a salt it's usually smaller, and in an alloy it also counts how the atoms share the space.", "Our own script averages the atoms' charges, and gives any maximum of the density on a bond between two like atoms of a non-metal or metalloid to those atoms.", "Electrons between the atoms, as in an electride, count as an atom's unless the density has a maximum there."], "caution": "The crystal's structure or ground state is in some doubt; see the notes after the results.", "structure": {"origin_choice": 2, "cell": {"a": 4.362, "c": 15.004}, "sites": [["La", "4a", 0, 0.75, 0.125], ["Ga", "8e", 0, 0.25, 0.292]], "relaxed_in": "r²SCAN", "starting_structure": "a calculated one from the Alexandria database"}, "values": {"mean_charges_e": {"La": 1.46, "Ga": -0.73}, "mean_basin_volumes_Å3": {"La": 24.0, "Ga": 23.7}}, "ground_state": {"method": "r²SCAN", "program": "our DFT code", "energy_above_hull_meV_per_atom": 23, "magnetic_order": "none"}, "notes_on_the_results": {"notes": ["The remaining notes are on the crystal's structure and ground state.", "The crystal lies 23 meV per atom above another structure of this formula, a measured one (COD 8101139) in space group P6/mmm."]}, "run_times": {"this_property": ["Our DFT code, r²SCAN single point with Bader charges (6 atoms, 800 k-points): 19 s on 4 vCPUs (AMD EPYC)."]}}